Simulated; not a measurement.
{"formula": "Zr3GaN", "space_group": "Cmcm", "property": "orbital make-up of the electronic states", "method": {"name": "r²SCAN, with Löwdin's projections of the states", "program": "our DFT code", "known_error": "In our tests on 61 crystals, our DFT code and VASP agreed within 0.05 eV on a centre and 1 point on a share nine times in ten, but another choice of orbitals often changes a share by 10 to 60% of itself, and typically moves a centre by 0.1 eV, or by 0.3 for an early metal's d and 0.7 for a metal's p."}, "notes": ["Our DFT code projects the states on free atoms' orbitals, made orthogonal by Löwdin's method, and our own script averages over energy, so counts and shares are approximate.", "A shell's centre is the mean energy of the middle 80% of its filled states, over all its element's atoms, and its marks are the means around their 10% and 90% points. Its count includes its share of the bonds, so a formally empty shell has one too.", "What a shell has below the lowest energy that is counted, as in the 2s bands of N, O and F, is left out, so its count can be short.", "Energies are from the Fermi level, and states are counted down to −12 eV, or −17 for Ga 4s. A shell may have gaps between its marks, so its centre is a mean and needn't be a level. Weight in a distant band can pull a mark far out, and the centre too.", "Densities of states are of both spins, and are converged to about 5%, except beside narrow peaks and in dips. Those at the Fermi level are averaged over about 0.1 eV, so beside a steep edge they take in its tail.", "The rest of the states lies in shells that aren't named, such as most elements' outer s, or in no orbital, as between the atoms. Most metals' empty p shells aren't projected on, so their neighbours' counts and shares take in part of that weight."], "values": {"filled_shells": {"Zr 4d": {"electrons_per_atom": 2.8, "centre_eV": -2.07, "lower_mark_eV": -5.4, "upper_mark_eV": -0.3}, "Ga 4s": {"electrons_per_atom": 1.2, "centre_eV": -6.59, "lower_mark_eV": -7.6, "upper_mark_eV": -4.0}, "Ga 4p": {"electrons_per_atom": 2.5, "centre_eV": -2.04, "lower_mark_eV": -4.1, "upper_mark_eV": -0.7}, "N 2p": {"electrons_per_atom": 4.0, "centre_eV": -4.86, "lower_mark_eV": -5.6, "upper_mark_eV": -3.4}}, "states_at_the_fermi_level_per_eV_per_atom": 0.52, "mean_states_per_eV_per_atom_in_ranges_from_the_fermi_level": {"−1.5 to 0 eV": 0.66, "−0.3 to 0 eV": 0.62, "0 to 0.3 eV": 0.47, "0 to 1.5 eV": 0.49}, "shares_at_the_fermi_level_percent": {"Zr 4d": 85, "Ga 4p": 7, "N 2p": 2, "Ga 4s": 1, "the rest": 5}, "states_at_the_fermi_level_per_eV_per_atom_of_its_element": {"Zr 4d": 0.74, "Ga 4s": 0.018, "Ga 4p": 0.19, "N 2p": 0.043}}, "structure": {"cell": {"a": 3.399, "b": 11.408, "c": 8.849}, "sites": [["Zr", "4c", 0, 0.0509, 0.25], ["Zr", "8f", 0, 0.3729, 0.0471], ["Ga", "4c", 0, 0.7472, 0.25], ["N", "4a", 0, 0, 0]], "relaxed_in": "r²SCAN", "starting_structure": "a calculated one, made by putting other elements into a structure from the Materials Project or the Crystallography Open Database and relaxing it with the learned potential PET-OMat"}, "ground_state": {"method": "r²SCAN", "program": "our DFT code", "energy_above_hull_meV_per_atom": 0, "magnetic_order": "none"}, "notes_on_the_results": {"notes": ["Within 1.5 eV of the Fermi level the density of states, per eV and atom and averaged over about 0.1 eV, is highest (0.82) at the lower end of that range. Within 1.5 eV of the Fermi level it is lowest (0.40) at +0.35 eV."]}, "run_times": {"this_property": ["Our DFT code, r²SCAN single point with density of states (10 atoms, 484 k-points, 3,200-point k-mesh for the density of states): 31 s on 16 vCPUs (AMD EPYC)."]}}